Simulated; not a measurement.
{"formula": "InW2O2F6", "space_group": "Cm", "property": "electric field gradients and quadrupole couplings", "method": {"name": "r²SCAN+U (U = 3 eV on W)", "program": "dft", "known_error": "In our tests on 74 crystals, none a known magnet or with a U, 83 quadrupole couplings lay typically 10% from the measured ones, but small ones can be far off, and in four salts with nearly degenerate d orbitals Fe's Mössbauer splittings were mostly 1.6 to 3 times too large."}, "notes": ["The gradients are for atoms at rest. Vzz is the tensor's principal value of largest size. A coupling is the size of eQVzz/h, for the isotope's tabulated quadrupole moment Q (Stone, IAEA, INDC(NDS)-0833, 2021). A site's number counts its element's sites in the structure's order.", "Spin–orbit coupling is left out, which can move the gradients at and beside In and W. In our tests it moved some heavy elements' by next to nothing, and Bi's in Bi₂Se₃ by over half.", "We haven't compared a gradient at W1 and W2 with measurement, so the known error doesn't cover it.", "The gradients are those of the magnetic state, whose order, uneven filling of the orbitals or slight distortion can give a site a gradient or an asymmetry that the structure's symmetry forbids. Where it makes a site's atoms differ, the largest is given. An NQR line leaves out the hyperfine field of that order, which would split it.", "The remaining notes are on the crystal's structure and ground state.", "The magnetic orders were compared without spin–orbit coupling, which is strong on W, and can change which is lowest.", "r²SCAN+U can choose the wrong magnetic order, or give one to a crystal that really has none."], "caution": "Some of these results are doubtful; see the notes after them.", "structure": {"cell": {"a": 9.303, "b": 3.765, "c": 10.322, "beta": 112.93}, "sites": [["In", "2a", 0, 0, 0], ["W", "2a", 0.4464, 0, 0.3138], ["W", "2a", 0.4658, 0, 0.6463], ["O", "2a", 0.9474, 0, 0.3175], ["O", "2a", 0.9686, 0, 0.6322], ["F", "2a", 0.2856, 0, 0.1205], ["F", "2a", 0.312, 0, 0.435], ["F", "2a", 0.3215, 0, 0.7359], ["F", "2a", 0.5871, 0, 0.2119], ["F", "2a", 0.6009, 0, 0.5242], ["F", "2a", 0.6159, 0, 0.8399]], "relaxed_in": "r²SCAN+U (U = 3 eV on W)", "starting_structure": "a calculated one from the Open Quantum Materials Database"}, "values": {"sites": {"In": {"Vzz_1e21_V_per_m2": -4.37, "asymmetry": 0.42, "Vzz_axis": "towards a neighbouring F", "isotope": "115In", "quadrupole_coupling_size_MHz": 81.5, "highest_NQR_line_MHz": 13.4}, "W1": {"Vzz_1e21_V_per_m2": -46.9, "asymmetry": 0.37}, "W2": {"Vzz_1e21_V_per_m2": -28.6, "asymmetry": 0.22}, "O1": {"Vzz_1e21_V_per_m2": 0.36, "asymmetry": 0.86, "isotope": "17O", "quadrupole_coupling_size_MHz": 0.222, "highest_NQR_line_MHz": 0.06}, "O2": {"Vzz_1e21_V_per_m2": -1.95, "asymmetry": 0.77, "isotope": "17O", "quadrupole_coupling_size_MHz": 1.21, "highest_NQR_line_MHz": 0.332}, "F1": {"Vzz_1e21_V_per_m2": 10.5, "asymmetry": 0.01}, "F2": {"Vzz_1e21_V_per_m2": 8.72, "asymmetry": 0.81}, "F3": {"Vzz_1e21_V_per_m2": 9.49, "asymmetry": 0.6}, "F4": {"Vzz_1e21_V_per_m2": 9.4, "asymmetry": 0.28}, "F5": {"Vzz_1e21_V_per_m2": 8.75, "asymmetry": 0.74}, "F6": {"Vzz_1e21_V_per_m2": 9.89, "asymmetry": 0.36}}}, "ground_state": {"method": "r²SCAN+U", "program": "dft", "energy_above_hull_meV_per_atom": 102, "magnetic_order": "ferromagnetic", "kind_of_order_is_decided_in_this_method": false}, "notes_on_the_results": {"notes": ["By Löwdin's projections, In's p orbital along the axis of Vzz holds 0.20 electrons, and the two across it 0.19 each on average. These counts move charge from anions to cations, so they compare only between sites with like neighbours, and to about 0.03 electron. In our tests an imbalance of under 0.2 electron followed the gradient poorly.", "At W1, W2, O1, O2, F1, F2, F3, F4, F5 and F6, a coarser mesh of k-points may change the gradient by up to a quarter, or by 0.04 × 10²¹ V/m² where it is small.", "Where the asymmetry is near 1, Vzz's sign and axis say little.", "The remaining notes are on the crystal's structure and ground state.", "The crystal's relaxation began in space group C2/m with 11 atoms in the primitive cell, and didn't keep that symmetry.", "The lowest calculated mixture of competing phases rests on the fitted energy of W, with which that metal's compounds are usually off by 0.1 eV for each of its atoms, and seldom by over 0.3. Alloys and other metal-rich compounds of W are left out in r²SCAN+U, and one of them might lower the mixture.", "The electrons with a U may settle in several states, and this is the lowest that a search found in this cell.", "A U works against bonds between atoms of Mo or W, and favours moments in their place. In this crystal, atoms of Mo or W have moments, and their polyhedra share edges or faces. Not all such neighbours really bond. But if these do, their moments, their couplings and the gap may be false, and a form with shorter bonds may be more stable. An oxide may also seem much more stable than it is: of 36 with such moments, the U lowered the energy above the hull in 28, and by over 100 meV per atom in 11.", "The crystal comes out as a metal with its U, which suits insulators: a U favours moments, and an order of charges or orbitals that would open a gap can be missed."]}, "run_times": {"this_property": ["r²SCAN+U single point with electric field gradients, 2 runs (11 atoms, spin-polarised): 69 s (540 k-points) and 2.2 min (1,152 k-points) on 16 vCPUs (Intel Xeon).", "r²SCAN+U single point (11 atoms, 540 k-points, spin-polarised): 77 s on 16 vCPUs (Intel Xeon).", "Together these used 74 vCPU-minutes."]}}